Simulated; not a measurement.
{"formula": "ZnBeS2", "space_group": "P-4m2", "property": "effective masses", "method": {"name": "r²SCAN without spin–orbit coupling or phonons, as the bare bands' conductivity masses, averaged over each edge's carriers at 300 K", "program": "The DFT code and BoltzTraP2 26.3.1", "known_error": "In our tests against HSE06 with spin–orbit coupling, r²SCAN's mean masses were 8% off for the electrons of 12 semiconductors and 13% off for the holes of nine, which were mostly too light."}, "notes": ["A carrier's mass is the harmonic mean over directions.", "The distance to the next band is the least at one k-point, among the states within 0.1 eV of the edge.", "Spin–orbit coupling splits a degenerate valence top, and can make the holes' density-of-states mass lighter.", "The remaining notes are on the crystal's structure and ground state.", "The gap in r²SCAN is typically 20 to 30% too narrow, by our tests."], "values": {"electron_mass_mₑ": 0.46, "electron_masses_by_direction_mₑ": {"in the ab plane": 0.58, "along c": 0.33}, "electron_density_of_states_mass_mₑ": 0.8, "effective_density_of_conduction_states_at_300_K_per_cm3": 1.8e+19, "conduction_bottom_at": "M", "distance_to_the_next_conduction_band_eV": 0.0, "hole_mass_mₑ": 0.66, "hole_masses_by_direction_mₑ": {"in the ab plane": 0.63, "along c": 0.75}, "hole_density_of_states_mass_mₑ": 1.4, "effective_density_of_valence_states_at_300_K_per_cm3": 4.3e+19, "valence_top_at": "Γ", "distance_to_the_next_valence_band_eV": 0.0}, "structure": {"cell": {"a": 3.608, "c": 5.189}, "sites": [["Zn", "1a", 0, 0, 0], ["Be", "1c", 0.5, 0.5, 0.5], ["S", "2g", 0, 0.5, 0.2772]], "relaxed_in": "r²SCAN", "starting_structure": "a calculated one from the Open Quantum Materials Database"}, "ground_state": {"method": "r²SCAN", "program": "dft", "energy_above_hull_meV_per_atom": 32, "magnetic_order": "none"}, "notes_on_the_results": {"notes": ["Two bands meet at the conduction bottom, to within 5 meV.", "Two bands meet at the valence top, to within 5 meV."]}, "run_times": {"this_property": ["r²SCAN single point with band energies, 6 runs (4 atoms, 150 k-points): from 9 s (bands at 214 k-points) to 17 s (bands at 320 k-points) on 4 vCPUs (Intel Xeon), summing to 79 s.", "BoltzTraP2, band interpolation and Boltzmann transport (4 atoms, 6 bands, 714 irreducible k-points): 47 s on 4 vCPUs (AMD EPYC).", "Together these used 8.4 vCPU-minutes."]}}